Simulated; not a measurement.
{"title": "HCl breaking the last Si–Si back bond of (*Si)SiH₂Cl, on Si(111), with one H on each top Si atom", "sort": "cleavage of the last back bond", "process": "chemical etching, by neutral molecules or atoms in a vacuum, with no ions, light or solvent", "equation": "(*Si)SiH₂Cl + HCl(g) → *SiH + SiH₂Cl₂(g)", "notation": "A star marks an atom that is bound to the rest of the solid, a dot a dangling bond, and (g) one molecule or atom in the gas.", "surface": "Si(111), with one H on each top Si atom. In place of one H, a further Si atom with H, H and Cl was bound to the surface.", "molecules": ["HCl, hydrogen chloride"], "series": [{"series": "A molecule breaks one of a surface atom's bonds (the proton's relay: none; the surface: Si(111), with one H on each top Si atom; the site: 1; the bond: to *Si (a back bond); the atom's end groups: H₂Cl; the atom's bonds to the solid: 1; the added atom: Si)", "what_changes": "the etchant", "here": "HCl"}, {"series": "A molecule breaks one of a surface atom's bonds (the etchant: HCl; the proton's relay: none; the surface: Si(111), with one H on each top Si atom; the site: 1; the bond: to *Si (a back bond); the atom's bonds to the solid: 1; the added atom: Si)", "what_changes": "the atom's end groups", "here": "H₂Cl"}, {"series": "A molecule breaks one of a surface atom's bonds (the etchant: HX; the proton's relay: none; the surface: Si(111), with one H on each top Si atom; the site: 1; the bond: to *Si (a back bond); the atom's end groups: H₂X; the atom's bonds to the solid: 1; the added atom: Si)", "what_changes": "the halogen X", "here": "Cl"}], "method": {"slab": "The slab was cut from the bulk crystal, with 3 bilayers and an H-capped back. The lowest bilayer and its H are held. For this record DFT relaxed all but the 27 held atoms of the slab's 75 (Si₅₅H₁₉Cl), in a periodic cell of 11.53 by 11.53 Å at 120° (1.15 nm²) that is 27.5 Å high. The cell's sides and the held atoms' places were set beforehand, with our DFT code, another plane-wave PAW code.", "dft": "Plane-wave PAW DFT in VASP 6.6.1, with a cutoff of 500 eV, a 2×2 mesh of k-points shifted from Γ by 0.5 and 0.5 of a step, Gaussian smearing of 0.01 eV and a dipole correction. Each gas is one molecule in a box, at the same cutoff. The PAW datasets are VASP's Cl_h, H_GW and Si, whose projectors are applied in real space on slabs. Structures were converged on r²SCAN+rVV10's own forces, to 0.03 eV/Å unless a doubt says otherwise, by our optimiser, in which a learned potential only chooses the next point. Each energy is then a single point from a fresh start, with its total moment held at a whole number. Where a closed shell on a slab had orbitals that polarise easily, or a narrow gap, a start with opposed moments was tried too, and a triplet if that won, if the gap was narrow or, in r²SCAN+rVV10, if one atom had filled and empty levels close together. A molecule with a small gap was tried at other total moments. Other methods began from r²SCAN+rVV10's moments, and on a slab kept an open shell's total. The lowest state is given, and that search can miss a lower one. The values in HSE06-D3(BJ), rev-vdW-DF2 and RPBE are such single points on r²SCAN+rVV10's structures, and not those methods' own minima or saddles. RPBE has no dispersion term, so can put a state that dispersion binds, as it does a large adsorbed molecule, far too high. Short launches in RPBE start each run, seed its spins, and print the charges of r²SCAN+rVV10's orbitals, which they then hold still. Their energies and forces, of which VASP can warn, aren't used. HSE06's exact exchange is on VASP's coarser grid (PRECFOCK = Fast), which by an estimate puts about 1% of such cases off by 0.02 to 0.05 eV, or over 10% of a small value.", "search": "Paths were searched with the potential PET-MAD (PET-MAD-S 1.6, learned from r²SCAN without spin), with D3(BJ) added. From 1 choice of reacting atoms it relaxed 97 poses with the bonds half made, tried to climb from 3 of them to saddles, and drove the bonds from 10 other starts, and found 12 paths, repeats included. 4 of the lowest paths were then tried in DFT. The record gives one that runs downhill from the gas if there is one, and otherwise the lowest, preferring those without side reactions. Each saddle has a negative curvature in DFT, and was followed down on both sides. A lower path, or another reaction altogether, may exist. Any barrier between the gas and the path's start wasn't searched for in DFT. Beside those counts, a second search from 23 new starts, with another learned potential, offered DFT two further paths. The lowest product was also sought by a second search, from new starts.", "clusters": "A value “on a cluster” is the slab's in HSE06-D3(BJ), plus the named method's less HSE06-D3(BJ)'s on H12Cl2Si5, which is cut from each structure around the reacting atoms, with H on its 9 cut bonds. A gas is its own cluster. Those runs are PySCF's, all-electron and scalar-relativistic (X2C), with density fitting and no counterpoise correction. The functionals are in x2c-TZVPPall with added diffuse functions, and the VV10 and rVV10 terms are evaluated on densities that were converged without them. CCSD(T) is on restricted Hartree–Fock orbitals in x2c-TZVPPall, with a frozen core, and without the empty natural orbitals that MP2 and HSE06 hardly fill. MP2 adds those orbitals and the step to x2c-QZVPPall with diffuse functions, without extrapolating. Whatever the cluster leaves out, such as most of a molecule's binding by dispersion, stays the hybrid's. As a test of the cut, the change from r²SCAN+rVV10 to HSE06-D3(BJ) in the barrier differs by 0.02 eV between cluster and slab, or 1% of that value. In six steps of deposition, ωB97M-V's values on a cluster lay a mean 0.07 eV (6%) from its values on the whole slab in our DFT code, mostly binding more, and 0.19 eV (25%) for one adsorption.", "zero_point_terms": "They are harmonic, from the vibrations of 10 atoms at and around the reacting bonds, with all the others held. DFT's are from central differences of 0.03 Å, which soften the turning of an X–H, so that a free H₂'s or HF's reads up to about 200i cm⁻¹. "}, "known_errors": ["Where 17 saddles from the same search were set against experiments, mostly for small molecules on silicon and metals, r²SCAN+rVV10's energy from the gas was off by 0.38 eV on average (70% of their mean size), and too low in 16. Against seven measured activation energies of eliminations from silanes, halodisilanes and germanes in the gas, r²SCAN+rVV10 with zero-point terms was off by 0.18 eV on average (8%), and missed our mark on the changes between like reactions (0.28 eV off, or about 100% of their mean size). On those molecules ωB97M-V (7%) and CCSD(T) (5%) met our marks. The highest step of one atom's removal didn't predict the measured activation energies of eight whole etches of Si and SiO₂, and missed our mark. Three of those, all by halogens or their atoms, had a stage for which no path to a stable product was found, and the other five were off by 0.8 eV on average (about 80%). These checks, and any counts of repeated searches, are from calculations in our DFT code, another code. The quickest 26 of 28 steps that were searched afresh in both codes had the same sort of outcome, though in one a search found only a part of the path. Their r²SCAN+rVV10 barriers and other energies differed by a mean 0.018 eV (under 2%), and by at most 0.05 eV but for two reaction energies (0.13 and 0.28 eV), whose searches probably found different products. The other 2 weren't compared.", "In a random 44 steps with a whole barrier, a harder search from another seed moved that by a mean 0.04 eV (3%), and lowered no highest saddle by over 0.05 eV, but in two it found only a barrier 0.3 or 0.5 eV (5 or 48%) higher. Of eight with a partial or stray path, it lowered one by 1.05 eV (75% of those barriers' mean). Of 11 with no barrier, it gave a saddle in one. ", "Energies are electronic ones, extrapolated to no smearing, with no zero-point, thermal or entropy terms and no spin–orbit coupling. They hold for this slab and coverage, and the slab's size wasn't varied for this case."], "reacting_bonds": {"mechanism_searched": "The reacting Si atom gains Cl, and the Si atom from which it parts gains H.", "site_and_mechanism": "directly", "bonds_to_form": ["Si72–Cl76", "Si46–H77"], "bonds_to_break": ["Cl76–H77", "Si72–Si46"]}, "outcome": "One saddle was found on the path.", "values": [{"quantity": "barrier", "definition": "The energy of the saddle less that of the path's start.", "eV": {"r²SCAN+rVV10": 1.46, "CCSD(T) on a cluster": 1.77, "HSE06-D3(BJ)": 1.57, "rev-vdW-DF2": 1.41, "RPBE": 1.68, "ωB97M-V on a cluster": 1.69}, "agreement": "The slab's 3 methods with dispersion span 0.16 eV, or 11% of r²SCAN+rVV10's value.", "zero_point_term_to_add_eV": {"r²SCAN+rVV10": -0.04}}, {"quantity": "saddle's energy from the gas", "definition": "The energy of the saddle less that of the reactants apart. It's negative where the saddle lies below the gas's level.", "eV": {"r²SCAN+rVV10": 1.25, "CCSD(T) on a cluster": 1.57, "HSE06-D3(BJ)": 1.32, "rev-vdW-DF2": 1.19, "RPBE": 1.7, "ωB97M-V on a cluster": 1.48}, "agreement": "The slab's 3 methods with dispersion agree on the sign, and span 0.13 eV, or 10% of r²SCAN+rVV10's value. RPBE, without dispersion, has the same sign as r²SCAN+rVV10.", "zero_point_term_to_add_eV": {"r²SCAN+rVV10": -0.01}}, {"quantity": "reverse barrier", "definition": "The energy of the saddle less that of the path's end.", "eV": {"r²SCAN+rVV10": 2.09, "CCSD(T) on a cluster": 2.39, "HSE06-D3(BJ)": 2.05, "rev-vdW-DF2": 1.95, "RPBE": 2.41, "ωB97M-V on a cluster": 2.36}, "agreement": "The slab's 3 methods with dispersion span 0.14 eV, or 7% of r²SCAN+rVV10's value.", "zero_point_term_to_add_eV": {"r²SCAN+rVV10": -0.08}}, {"quantity": "adsorption energy", "definition": "The energy of the path's start less that of the reactants apart. It's negative where the gas binds, before it reacts. Only places near the reacting sites were searched.", "eV": {"r²SCAN+rVV10": -0.21, "CCSD(T) on a cluster": -0.2, "HSE06-D3(BJ)": -0.24, "rev-vdW-DF2": -0.22, "RPBE": 0.02, "ωB97M-V on a cluster": -0.21}, "agreement": "The slab's 3 methods with dispersion agree on the sign, and span 0.03 eV, or 14% of r²SCAN+rVV10's value.", "zero_point_term_to_add_eV": {"r²SCAN+rVV10": 0.03}}, {"quantity": "reaction energy", "definition": "The energy of the products apart less that of the reactants apart. It's negative where the step releases energy. The surface after was relaxed from this path's end, and may not be in its lowest form.", "eV": {"r²SCAN+rVV10": -0.65, "CCSD(T) on a cluster": -0.54, "HSE06-D3(BJ)": -0.41, "rev-vdW-DF2": -0.54, "RPBE": -0.87, "ωB97M-V on a cluster": -0.59}, "agreement": "The slab's 3 methods with dispersion agree on the sign, and span 0.24 eV, or 37% of r²SCAN+rVV10's value. RPBE, without dispersion, has the same sign as r²SCAN+rVV10.", "zero_point_term_to_add_eV": {"r²SCAN+rVV10": 0.06}}, {"quantity": "reaction energy before anything leaves", "definition": "The energy of the path's end less that of the reactants apart.", "eV": {"r²SCAN+rVV10": -0.85, "CCSD(T) on a cluster": -0.82, "HSE06-D3(BJ)": -0.73, "rev-vdW-DF2": -0.76, "RPBE": -0.71, "ωB97M-V on a cluster": -0.88}, "agreement": "The slab's 3 methods with dispersion agree on the sign, and span 0.12 eV, or 14% of r²SCAN+rVV10's value. RPBE, without dispersion, has the same sign as r²SCAN+rVV10.", "zero_point_term_to_add_eV": {"r²SCAN+rVV10": 0.07}}, {"quantity": "desorption energy of what leaves", "definition": "The energy of the products apart less that of the path's end. It includes the surface's relaxation afterwards, and no barrier to it was searched for.", "eV": {"r²SCAN+rVV10": 0.2, "CCSD(T) on a cluster": 0.28, "HSE06-D3(BJ)": 0.32, "rev-vdW-DF2": 0.23, "RPBE": -0.17, "ωB97M-V on a cluster": 0.29}, "agreement": "The slab's 3 methods with dispersion agree on the sign, and span 0.12 eV, or 60% of r²SCAN+rVV10's value. RPBE, without dispersion, has the opposite sign to r²SCAN+rVV10.", "zero_point_term_to_add_eV": {"r²SCAN+rVV10": -0.01}}], "rate_constants": {"about": "log₁₀ of rates in s⁻¹ over one saddle at one site, by harmonic transition-state theory. Each takes its method's energies, and r²SCAN+rVV10's quantum vibrations of the atoms that the zero-point terms cover, with those under 50 cm⁻¹ raised to that. The spread is that of the methods with dispersion. It isn't the whole error, since tunnelling, other paths, anharmonic motion and the other atoms' entropy are left out. None is given where a barrier is too low for the theory, or from a molecule that the method binds by under 3kT. They haven't been checked against measurements, and aren't rates of growth or etching.", "tables": [{"of": "From the gas over the saddle. It's for a free site and an ideal gas at 1 Torr, and holds while adsorbed molecules mostly desorb again. None is given where they would mostly fill the site.", "rates": [{"celsius": 25, "log10_per_second": {"r²SCAN+rVV10": -18.4, "CCSD(T) on a cluster": -23.9, "HSE06-D3(BJ)": -19.7, "rev-vdW-DF2": -17.4, "RPBE": -26.1, "ωB97M-V on a cluster": -22.4}, "spread_in_decades": 6.5}, {"celsius": 250, "log10_per_second": {"r²SCAN+rVV10": -9.5, "CCSD(T) on a cluster": -12.6, "HSE06-D3(BJ)": -10.2, "rev-vdW-DF2": -8.9, "RPBE": -13.9, "ωB97M-V on a cluster": -11.7}, "spread_in_decades": 3.7}, {"celsius": 600, "log10_per_second": {"r²SCAN+rVV10": -4.6, "CCSD(T) on a cluster": -6.5, "HSE06-D3(BJ)": -5.1, "rev-vdW-DF2": -4.3, "RPBE": -7.3, "ωB97M-V on a cluster": -6.0}, "spread_in_decades": 2.2}]}, {"of": "From the path's start over the saddle. The molecule can desorb instead, so this doesn't rank gases by how readily they react.", "rates": [{"celsius": 25, "log10_per_second": {"r²SCAN+rVV10": -12.3, "CCSD(T) on a cluster": -17.6, "HSE06-D3(BJ)": -14.1, "rev-vdW-DF2": -11.5, "RPBE": null, "ωB97M-V on a cluster": -16.2}, "spread_in_decades": 6.1}, {"celsius": 250, "log10_per_second": {"r²SCAN+rVV10": -2.1, "CCSD(T) on a cluster": -5.2, "HSE06-D3(BJ)": -3.2, "rev-vdW-DF2": -1.7, "RPBE": null, "ωB97M-V on a cluster": -4.4}, "spread_in_decades": 3.5}]}, {"of": "Backwards from the path's end over the saddle. The molecule can desorb instead, so this doesn't rank gases by how readily they react.", "rates": [{"celsius": 25, "log10_per_second": {"r²SCAN+rVV10": -22.0, "CCSD(T) on a cluster": -27.0, "HSE06-D3(BJ)": -21.2, "rev-vdW-DF2": -19.5, "RPBE": null, "ωB97M-V on a cluster": -26.4}, "spread_in_decades": 7.5}, {"celsius": 250, "log10_per_second": {"r²SCAN+rVV10": -7.3, "CCSD(T) on a cluster": -10.1, "HSE06-D3(BJ)": -6.8, "rev-vdW-DF2": -5.8, "RPBE": null, "ωB97M-V on a cluster": -9.8}, "spread_in_decades": 4.3}, {"celsius": 600, "log10_per_second": {"r²SCAN+rVV10": null, "CCSD(T) on a cluster": -1.1, "HSE06-D3(BJ)": 0.9, "rev-vdW-DF2": null, "RPBE": null, "ωB97M-V on a cluster": -0.9}}]}]}, "notes": ["A separate search over sites and conformers found no product of this equation alone that lies more than 0.05 eV below this path's."], "states": {"about": "All of these are r²SCAN+rVV10's, unless a key names another method. An atom's number is its place in the cell, and a bonded neighbour is any atom within about 1.3 times the sum of the covalent radii, which at a saddle can be a mere contact. Energies count from the surface before the step, with any arriving gas far away. An imaginary wavenumber is from DFT's curvature along a direction that the optimiser's model gave, so its size is roughly a lower limit. Stiff vibrations are the harmonic ones above 1300 cm⁻¹, of the atoms around the reacting bonds alone. A slab's gap and edges are those of the whole thin slab at its k-points, surface states and underside included, so they aren't the material's own. Those points omit Γ, so they can overstate even the slab's gap, and serve only to compare states. Where a molecule has no bound empty level, its LUMO is a state of its box. The dipole is the whole cell's, and is positive where its positive end is on top. Bader's charges are left out where their basins were doubtful, and on a slab with covalent bonds between like atoms, where their signs can mislead. Hirshfeld's are on another scale, and are usually several times smaller. ", "in_order": [{"state": "the surface before the step", "is": "a minimum", "lengths_Å": {"Si72–Si46": 2.34}, "stiff_vibrations_per_cm": [2207, 2219], "bonded_neighbours_Å": {"Si46": "Si72 2.34, Si45 2.35, Si43 2.35, Si37 2.35", "Si72": "H73 1.48, H74 1.48, Cl75 2.06, Si46 2.34"}, "hirshfeld_charges_e": {"Si46": -0.01, "Si72": 0.24}, "gap_eV": {"r²SCAN+rVV10": 1.43, "HSE06-D3(BJ)": 1.85}, "band_edges_from_the_vacuum_eV": {"r²SCAN+rVV10": {"highest_filled": -5.23, "lowest_empty": -3.8}, "HSE06-D3(BJ)": {"highest_filled": -5.5, "lowest_empty": -3.65}}, "dipole_e_Å": -0.1}, {"state": "the arriving gas", "is": "a molecule of HCl", "lengths_Å": {"Cl76–H77": 1.28}, "stiff_vibrations_per_cm": [2979], "bonded_neighbours_Å": {"Cl76": "H77 1.28", "H77": "Cl76 1.28"}, "hirshfeld_charges_e": {"Cl76": -0.11, "H77": 0.11}, "homo_lumo_gap_eV": {"r²SCAN+rVV10": 7.79, "HSE06-D3(BJ)": 8.3}}, {"state": "the path's start", "is": "a minimum", "energy_eV": -0.21, "lengths_Å": {"Si72–Cl76": 4.43, "Si46–H77": 4.73, "Cl76–H77": 1.29, "Si72–Si46": 2.34}, "stiff_vibrations_per_cm": [2210, 2224, 2798], "bonded_neighbours_Å": {"Si46": "Si72 2.34, Si43 2.35, Si45 2.35, Si37 2.35", "Si72": "H73 1.48, H74 1.48, Cl75 2.08, Si46 2.34", "Cl76": "H77 1.29", "H77": "Cl76 1.29"}, "hirshfeld_charges_e": {"Si46": -0.01, "Si72": 0.24, "Cl76": -0.1, "H77": 0.07}, "gap_eV": {"r²SCAN+rVV10": 1.43, "HSE06-D3(BJ)": 1.86}, "dipole_e_Å": -0.18}, {"state": "the saddle", "is": "a saddle", "energy_eV": 1.25, "lengths_Å": {"Si72–Cl76": 2.66, "Si46–H77": 1.76, "Cl76–H77": 1.78, "Si72–Si46": 2.59}, "angles_deg": {"H77–Cl76–Si72": 39, "Si46–Si72–Cl76": 84, "Cl76–H77–Si46": 163, "Si72–Si46–H77": 40}, "imaginary_wavenumber_per_cm": 661, "stiff_vibrations_per_cm": [1370, 2138, 2280], "bonded_neighbours_Å": {"Si46": "H77 1.76, Si45 2.35, Si37 2.35, Si43 2.35, Si72 2.59", "Si72": "H74 1.47, H73 1.49, H77 1.69, Cl75 2.03, Cl76 2.66, Si46 2.59", "Cl76": "Si72 2.66", "H77": "Si72 1.69, Si46 1.76"}, "hirshfeld_charges_e": {"Si46": 0.06, "Si72": 0.29, "Cl76": -0.22, "H77": -0.02}, "gap_eV": {"r²SCAN+rVV10": 1.43, "HSE06-D3(BJ)": 1.86}, "dipole_e_Å": -0.41}, {"state": "the path's end", "is": "a minimum", "energy_eV": -0.85, "lengths_Å": {"Si72–Cl76": 2.04, "Si46–H77": 1.49, "Cl76–H77": 3.15, "Si72–Si46": 4.19}, "stiff_vibrations_per_cm": [2150, 2261, 2286], "bonded_neighbours_Å": {"Si46": "H77 1.49, Si37 2.34, Si43 2.34, Si45 2.35", "Si72": "H73 1.47, H74 1.47, Cl75 2.04, Cl76 2.04", "Cl76": "Si72 2.04", "H77": "Si46 1.49"}, "hirshfeld_charges_e": {"Si46": 0.06, "Si72": 0.34, "Cl76": -0.08, "H77": -0.07}, "gap_eV": {"r²SCAN+rVV10": 1.43, "HSE06-D3(BJ)": 1.85}, "dipole_e_Å": -0.14}, {"state": "the surface after the step", "is": "a minimum", "lengths_Å": {"Si46–H77": 1.5}, "stiff_vibrations_per_cm": [2144], "bonded_neighbours_Å": {"Si46": "H77 1.50, Si37 2.35, Si43 2.35, Si45 2.35", "H77": "Si46 1.50"}, "hirshfeld_charges_e": {"Si46": 0.06, "H77": -0.07}, "gap_eV": {"r²SCAN+rVV10": 1.43, "HSE06-D3(BJ)": 1.85}, "band_edges_from_the_vacuum_eV": {"r²SCAN+rVV10": {"highest_filled": -5.05, "lowest_empty": -3.62}, "HSE06-D3(BJ)": {"highest_filled": -5.27, "lowest_empty": -3.42}}, "dipole_e_Å": 0.0}, {"state": "the leaving gas", "is": "a molecule of SiH₂Cl₂", "lengths_Å": {"Si72–Cl76": 2.04}, "stiff_vibrations_per_cm": [2262, 2276], "bonded_neighbours_Å": {"Si72": "H73 1.47, H74 1.47, Cl76 2.04, Cl75 2.04", "Cl76": "Si72 2.04"}, "hirshfeld_charges_e": {"Si72": 0.35, "Cl76": -0.11}, "homo_lumo_gap_eV": {"r²SCAN+rVV10": 7.39, "HSE06-D3(BJ)": 8.03}}]}, "structures": {"about": "Positions in Å of the reacting groups and the atoms that hold them, with the vacuum along +z. The minima and saddles are r²SCAN+rVV10's. The slab is periodic in its plane, so two bonded atoms may be printed a cell apart.", "the path's start": "Si37 5.77 5.55 13.75; Si43 1.91 5.55 13.78; Si45 3.84 2.21 13.78; Si46 3.84 4.44 14.52; Si72 4.00 4.57 16.84; H73 5.24 3.94 17.35; H74 3.92 5.97 17.32; Cl75 2.43 3.56 17.77; Cl76 0.26 6.47 18.28; H77 0.99 5.41 18.16", "the saddle": "Si37 5.80 5.56 13.78; Si43 1.90 5.57 13.80; Si45 3.84 2.18 13.79; Si46 3.85 4.43 14.45; Si72 4.60 4.07 16.90; H73 5.68 3.37 16.14; H74 5.23 5.20 17.59; Cl75 3.86 2.53 18.00; Cl76 2.39 5.44 17.48; H77 3.30 4.79 16.09", "the path's end": "Si37 5.77 5.55 13.76; Si43 1.92 5.55 13.77; Si45 3.84 2.21 13.78; Si46 3.85 4.44 14.51; Si72 3.69 2.80 18.36; H73 3.89 2.05 17.12; H74 4.70 3.85 18.56; Cl75 3.76 1.50 19.92; Cl76 1.84 3.68 18.28; H77 3.86 4.48 16.00"}, "run_times": ["relaxations with the learned potential PET-MAD and D3(BJ) (75 atoms): 50 s on 8 vCPUs (AMD EPYC).", "search for the step's paths with the learned potential PET-MAD and D3(BJ) (77 atoms): 1,159 s on 16 vCPUs (AMD EPYC).", "starts for a second search with the learned potential PET-MAD and D3(BJ) (77 atoms): 165 s on 8 vCPUs (AMD EPYC).", "searches for saddles and their ends with a learned potential, and not DFT (77 atoms): 44 s on one shared H100.", "single points on a second search's paths with the learned potential PET-MAD and D3(BJ) (77 atoms): 50 s on 4 vCPUs (Intel Xeon).", "search for the lowest product with the learned potential PET-MAD and D3(BJ) (77 atoms): 117 s on 16 vCPUs (AMD EPYC).", "first guesses at the step's saddles with the learned potential PET-MAD and D3(BJ) (77 atoms): 178 s on 16 vCPUs (AMD EPYC).", "relaxations with a learned potential, and not DFT (72 atoms): 8 s on one shared H100.", "checks of the proposed structures with the learned potential PET-MAD and D3(BJ) (77 atoms): 30 s on 8 vCPUs (AMD EPYC).", "single points of a molecule or a capped cluster in HSE06-D3(BJ), ωB97M-V, r²SCAN+rVV10, in a triple-zeta basis, in PySCF, 7 runs (2 to 19 atoms): 6 to 146 s each on 8 vCPUs (AMD EPYC).", "CCSD(T) of a molecule or a capped cluster in a triple-zeta basis, with MP2 in a quadruple-zeta one, in PySCF, 4 runs (2 to 17 atoms): 8 to 234 s each on 8 vCPUs (AMD EPYC).", "CCSD(T) of a molecule or a capped cluster in a triple-zeta basis, with MP2 in a quadruple-zeta one, in PySCF, 3 runs (19 atoms): 368 to 526 s each on 16 vCPUs (AMD EPYC)."]}